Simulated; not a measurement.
{"formula": "Sc2TaGe2", "space_group": "P4/mbm", "property": "plasma frequency and Fermi velocity", "method": {"name": "r²SCAN", "program": "The DFT code and BoltzTraP2 26.3.1", "known_error": "In our tests on 28 metals, its plasma frequencies missed the measured ones by 13% in the median and were mostly too high, most of all in the magnets Fe and FeSn, at 1.7 and 2.6 times the measured."}, "notes": ["BoltzTraP2 interpolated the bands from 364 irreducible k-points. The sums over the Fermi surface are at 300 K, without spin–orbit coupling. The plasma frequency is Drude's, unscreened. All electrons are taken to have one mean free path λ, which isn't calculated. Correlations that make electrons heavier are left out.", "These are the figures of the magnetic order that is given, and can change much with that order.", "The remaining notes are on the crystal's structure and ground state.", "The magnetic orders were compared without spin–orbit coupling, which is strong on Ta, and can change which is lowest."], "caution": "The crystal's structure or ground state is in some doubt; see the notes after the results.", "structure": {"cell": {"a": 6.965, "c": 3.832}, "sites": [["Sc", "4g", 0.1725, 0.6725, 0], ["Ta", "2b", 0, 0, 0.5], ["Ge", "4h", 0.367, 0.867, 0.5]], "relaxed_in": "r²SCAN", "starting_structure": "a calculated one from the Alexandria database"}, "values": {"plasma_frequency_eV": 2.06, "rms_fermi_velocity_1e5_m_per_s": 2.99, "resistivity_times_mean_free_path_1e-16_ohm_m2": 37.7, "lowest_plasma_frequency_eV": 0.91, "highest_plasma_frequency_eV": 2.44, "resistivity_times_mean_free_path_along_best_axis_1e-16_ohm_m2": 27.7, "resistivity_times_mean_free_path_along_worst_axis_1e-16_ohm_m2": 134}, "ground_state": {"method": "r²SCAN", "program": "dft", "energy_above_hull_meV_per_atom": 101, "magnetic_order": "antiferromagnetic"}, "notes_on_the_results": {"notes": ["The plasma frequency is 2.44 eV in the ab plane and 0.91 along c, with a root mean square of 2.06. On their own k-mesh, these sums have 0.34 states per eV and atom at the Fermi level.", "The resistivity times λ is 27.7 × 10⁻¹⁶ Ω m² in the ab plane and 134 along c, with a harmonic mean of 37.7.", "The remaining notes are on the crystal's structure and ground state.", "Only some starts reach its moments, and DFT often gives such a metal moments that the real one lacks, so this one's may not be real."]}, "run_times": {"this_property": ["r²SCAN single point with band energies, 7 runs (20 atoms, 250 k-points, spin-polarised): from 34 s (bands at 30 k-points) to 2.2 min (bands at 320 k-points) on 16 vCPUs (AMD EPYC), summing to 9.8 min.", "BoltzTraP2, band interpolation and Boltzmann transport, 4 runs (20 atoms, 26 bands): from 4 s (30 irreducible k-points) to 7 s (364 irreducible k-points) on 4 vCPUs (AMD EPYC), summing to 20 s.", "Together these used 2.6 vCPU-hours."]}}